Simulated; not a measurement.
{"material": "amorphous LaTaO₄ on Si", "family": "amorphous insulators on silicon, germanium and other cubic channels", "design": {"channel": "Si", "host": "La", "guest": "Ta", "share": 0.5, "nitrogen": 0}, "what": "one periodic stack of amorphous LaTaO₄ and Si(001), with two interfaces", "formula": "La17Ta17O84Si88", "method": "A stack is periodic, with two abrupt interfaces on Si(001), and has no native oxide, interlayer, hydrogen or fixed charge. The insulator has just enough extra anions to take the electrons of the faces' cut bonds. The insulator was melted and quenched between the faces by the learned potential PET-MAD, with every mass set to 25 u, under restraints that keep the channel whole, its back bonds free of anions, the anions apart and the film unpolarised. Then r²SCAN relaxed it for up to about eight steps at one k-point, with the channel's inner planes held, and lined up the two sides by the potentials at their atoms. The insulator's edges are medians over 6 cells of the glass alone, which PET-MAD quenched and r²SCAN relaxed. They are from PBE0 with 1/ε∞ of exact exchange, in one snapshot of PET-MAD's zero-point and 300 K vibrations. The channel's edges are HSE06's at r²SCAN's lattice, with the valence edge raised as spin–orbit coupling raises r²SCAN's. The code is our DFT code, but for the channel's lattice and spin–orbit shift and the glass's ε∞, which are VASP's.", "check_against_measurements": {"summary": "This method failed its check, against internal photoemission from one group on 12 channels and photoemission from seven groups on silicon. Between channels, a change in the insulator's conduction edge over the channel's valence edge was 0.68 eV off (root mean square), where 0.5 was allowed and predicting no change gives 0.70. A change of insulator was 0.69 eV off for electrons, against 0.64, and 0.87 for holes, against 0.92. Without silica, both were about twice as far off as predicting no change. Against internal photoemission, the conduction edges of insulators other than silica lay 0.5 eV too low on silicon, on average, and 0.5 eV too high on germanium. Barriers for holes were 0.7 eV too high on average, and Al₂O₃'s and HfO₂'s on silicon 0.9 to 2.3 eV too high. Nine of the alloy channels weren't compared, SiGe among them. The channel's gap, which the barrier for electrons subtracts, is unchecked, as are the density, the permittivity and the bonds.", "properties": {}}, "caveats": ["The potential feels no long-range field, and it sets where the ions near the interface end up, and so the interface's dipole. Melting eight pairs again in r²SCAN moved their mean barriers by up to 0.7 eV, and the standard errors leave that out.", "A stack has a gap if r²SCAN gives it over 0.3 eV at its one k-point. The others are averaged in, and the mean is unsound if they are the majority.", "By our own rule, a cell is partly crystallised if its cations' strongest Bragg peak is over half a perfect crystal's. Glassy ones have 0.15 to 0.4 of it, and some lie between.", "The hybrid's gaps of these glasses can miss those of real films by about 2 eV either way. Silica's is 9.9 eV against a measured 8.9 (Afanas'ev and Stesmans, 2000)."], "against_photoemission": "This very pair wasn't compared. In the check's AlLaO₃ on Si, the insulator's conduction edge over the channel's valence edge is within 0.1 eV of one group's measured value, and the barrier for holes is 0.36 eV above what follows from that group's gap of the insulator. In the check's LaLuO₃ on Si, the insulator's conduction edge over the channel's valence edge is 0.12 eV below one group's measured value, and the barrier for holes is 0.21 eV above what follows from that group's gap of the insulator. In the check's LaScO₃ on Si, the insulator's conduction edge over the channel's valence edge is 0.18 eV below one group's measured value, and the barrier for holes is within 0.1 eV of what follows from that group's gap of the insulator. In the check's Ta₂O₅ on Si, the barrier for holes is 0.53 eV above one group's measured value. This design may miss by another amount.", "this_stack": {"electron_barrier_ev": 1.592, "hole_barrier_ev": 3.091, "r2scan_gap_at_one_k_point_ev": 1.108}, "mean_of_all_stacks": {"electron_barrier_ev": 1.59, "hole_barrier_ev": 3.091, "percent_with_a_gap": 90.0}, "partly_crystallised": false, "strongest_bragg_peak_of_the_cations": 0.307, "mean_atom_of_the_channel_faces": {"bonds_to_insulator_anions": 2.0, "bonds_to_insulator_cations": 0.0, "bonds_along_the_face": 0.0, "share_with_under_four_bonds": 0.0}, "largest_force_left_ev_angstrom": 0.088, "quench_ps": 13.8, "structure_from_learned_potential": {"lattice_angstrom": [[10.88, 0.0, 0.0], [0.0, 10.88, 0.0], [0.0, 0.0, 31.031]], "sites_fractional": [["Si", 0.0188, 0.0192, 0.4377], ["Si", 0.2297, 0.2209, 0.4413], ["Si", 0.9829, 0.4812, 0.4426], ["Si", 0.2712, 0.7688, 0.4397], ["Si", 0.4778, 0.9769, 0.4315], ["Si", 0.7705, 0.2788, 0.4418], ["Si", 0.5151, 0.5179, 0.4419], ["Si", 0.7095, 0.7383, 0.4402], ["Si", 0.1243, 0.3721, 0.3979], ["Si", 0.3706, 0.127, 0.3936], ["Si", 0.125, 0.8734, 0.3956], ["Si", 0.3737, 0.6218, 0.3964], ["Si", 0.6268, 0.3803, 0.3967], ["Si", 0.872, 0.129, 0.3972], ["Si", 0.6193, 0.8703, 0.39], ["Si", 0.8717, 0.6292, 0.4005], ["Si", 0.9992, 0.2497, 0.3518], ["Si", 0.2483, 0.9981, 0.3503], ["Si", 0.9969, 0.7488, 0.3529], ["Si", 0.248, 0.4975, 0.3526], ["Si", 0.5017, 0.2534, 0.3521], ["Si", 0.7513, 0.0017, 0.3515], ["Si", 0.494, 0.7437, 0.3491], ["Si", 0.7511, 0.5041, 0.3523], ["Si", 0.125, 0.125, 0.3068], ["Si", 0.375, 0.375, 0.3068], ["Si", 0.125, 0.625, 0.3068], ["Si", 0.375, 0.875, 0.3068], ["Si", 0.625, 0.125, 0.3068], ["Si", 0.875, 0.375, 0.3068], ["Si", 0.625, 0.625, 0.3068], ["Si", 0.875, 0.875, 0.3068], ["Si", 0.0, 0.0, 0.263], ["Si", 0.25, 0.25, 0.263], ["Si", 0.0, 0.5, 0.263], ["Si", 0.25, 0.75, 0.263], ["Si", 0.5, 0.0, 0.263], ["Si", 0.75, 0.25, 0.263], ["Si", 0.5, 0.5, 0.263], ["Si", 0.75, 0.75, 0.263], ["Si", 0.125, 0.375, 0.2191], ["Si", 0.375, 0.125, 0.2191], ["Si", 0.125, 0.875, 0.2191], ["Si", 0.375, 0.625, 0.2191], ["Si", 0.625, 0.375, 0.2191], ["Si", 0.875, 0.125, 0.2191], ["Si", 0.625, 0.875, 0.2191], ["Si", 0.875, 0.625, 0.2191], ["Si", 0.0, 0.25, 0.1753], ["Si", 0.25, 0.0, 0.1753], ["Si", 0.0, 0.75, 0.1753], ["Si", 0.25, 0.5, 0.1753], ["Si", 0.5, 0.25, 0.1753], ["Si", 0.75, 0.0, 0.1753], ["Si", 0.5, 0.75, 0.1753], ["Si", 0.75, 0.5, 0.1753], ["Si", 0.125, 0.125, 0.1315], ["Si", 0.375, 0.375, 0.1315], ["Si", 0.125, 0.625, 0.1315], ["Si", 0.375, 0.875, 0.1315], ["Si", 0.625, 0.125, 0.1315], ["Si", 0.875, 0.375, 0.1315], ["Si", 0.625, 0.625, 0.1315], ["Si", 0.875, 0.875, 0.1315], ["Si", 0.0028, 0.9965, 0.0874], ["Si", 0.2497, 0.2507, 0.0874], ["Si", 0.9993, 0.4998, 0.0855], ["Si", 0.2481, 0.7528, 0.087], ["Si", 0.5017, 0.9999, 0.0858], ["Si", 0.7521, 0.2476, 0.087], ["Si", 0.4979, 0.5033, 0.0904], ["Si", 0.7508, 0.7492, 0.0873], ["Si", 0.1267, 0.3741, 0.0418], ["Si", 0.3759, 0.1283, 0.0425], ["Si", 0.1274, 0.875, 0.0406], ["Si", 0.3826, 0.6334, 0.0462], ["Si", 0.62, 0.378, 0.048], ["Si", 0.8764, 0.1175, 0.0434], ["Si", 0.6294, 0.8735, 0.0421], ["Si", 0.8738, 0.6266, 0.0411], ["Si", 0.0223, 0.2193, 0.0014], ["Si", 0.2361, 0.0211, 0.9975], ["Si", 0.9815, 0.7693, 0.997], ["Si", 0.2799, 0.49, 0.0054], ["Si", 0.48, 0.283, 0.0018], ["Si", 0.7741, 0.9751, 0.9974], ["Si", 0.5169, 0.7358, 0.9975], ["Si", 0.7136, 0.5231, 0.0044], ["O", 0.8811, 0.3754, 0.4555], ["O", 0.5453, 0.0189, 0.4762], ["O", 0.4421, 0.5589, 0.8664], ["La", 0.8129, 0.7365, 0.7576], ["O", 0.9721, 0.5765, 0.8032], ["Ta", 0.0989, 0.5549, 0.9263], ["O", 0.2746, 0.3315, 0.6479], ["O", 0.2334, 0.4928, 0.7955], ["La", 0.1579, 0.1101, 0.8908], ["O", 0.6144, 0.1577, 0.8777], ["O", 0.8116, 0.295, 0.8834], ["O", 0.7945, 0.1993, 0.8043], ["La", 0.4793, 0.3347, 0.8864], ["O", 0.6085, 0.8369, 0.764], ["La", 0.0163, 0.0871, 0.5458], ["O", 0.4561, 0.4581, 0.4848], ["La", 0.3436, 0.7704, 0.8863], ["O", 0.154, 0.9051, 0.8812], ["Ta", 0.769, 0.2838, 0.6253], ["O", 0.7038, 0.2371, 0.4855], ["Ta", 0.4457, 0.3227, 0.6217], ["O", 0.7362, 0.6654, 0.6333], ["O", 0.4486, 0.7551, 0.8161], ["O", 0.6881, 0.5899, 0.7228], ["O", 0.0469, 0.5388, 0.4853], ["O", 0.9989, 0.4756, 0.9667], ["O", 0.4508, 0.5719, 0.7581], ["Ta", 0.404, 0.1048, 0.7471], ["O", 0.7226, 0.1724, 0.6677], ["O", 0.9412, 0.6861, 0.5775], ["O", 0.0906, 0.0905, 0.809], ["O", 0.6163, 0.6251, 0.9864], ["O", 0.8993, 0.9223, 0.7316], ["O", 0.948, 0.2777, 0.6579], ["Ta", 0.6008, 0.8948, 0.5244], ["La", 0.9948, 0.7577, 0.5119], ["La", 0.1113, 0.6748, 0.643], ["O", 0.4529, 0.81, 0.525], ["O", 0.3693, 0.8814, 0.4464], ["O", 0.7092, 0.0236, 0.955], ["La", 0.5066, 0.0332, 0.9327], ["O", 0.5356, 0.2437, 0.956], ["O", 0.2553, 0.6349, 0.697], ["O", 0.5633, 0.0896, 0.7761], ["O", 0.0862, 0.3712, 0.7276], ["O", 0.2912, 0.987, 0.951], ["Ta", 0.5431, 0.9231, 0.8103], ["Ta", 0.8331, 0.8036, 0.6063], ["O", 0.1155, 0.331, 0.5671], ["La", 0.3107, 0.4445, 0.7213], ["O", 0.5028, 0.4594, 0.6602], ["Ta", 0.9345, 0.4443, 0.6954], ["O", 0.4704, 0.2569, 0.7254], ["O", 0.0049, 0.1282, 0.7346], ["La", 0.2474, 0.4647, 0.5171], ["La", 0.3724, 0.7772, 0.7343], ["O", 0.6702, 0.8152, 0.5714], ["O", 0.4593, 0.1598, 0.6299], ["La", 0.6778, 0.2446, 0.7403], ["O", 0.3757, 0.975, 0.7895], ["O", 0.7799, 0.4363, 0.6592], ["La", 0.9665, 0.835, 0.8805], ["Ta", 0.8779, 0.387, 0.9286], ["O", 0.7097, 0.9595, 0.8343], ["Ta", 0.0351, 0.9591, 0.7684], ["O", 0.9258, 0.5153, 0.8893], ["Ta", 0.6191, 0.5987, 0.6697], ["O", 0.5733, 0.0354, 0.5578], ["O", 0.8961, 0.9275, 0.5672], ["O", 0.1531, 0.8943, 0.546], ["O", 0.6158, 0.6266, 0.4544], ["O", 0.0955, 0.1272, 0.6194], ["O", 0.0342, 0.3376, 0.8182], ["O", 0.6935, 0.6295, 0.8171], ["O", 0.2414, 0.565, 0.9607], ["O", 0.8464, 0.3825, 0.7444], ["La", 0.923, 0.0361, 0.6653], ["O", 0.9676, 0.831, 0.6466], ["O", 0.3478, 0.8522, 0.6052], ["O", 0.2319, 0.6418, 0.5704], ["O", 0.1494, 0.4217, 0.89], ["O", 0.1277, 0.1222, 0.9834], ["O", 0.3459, 0.1873, 0.8874], ["O", 0.958, 0.2487, 0.9543], ["O", 0.6202, 0.3219, 0.5964], ["O", 0.9722, 0.8413, 0.8066], ["O", 0.7445, 0.4441, 0.9598], ["O", 0.4831, 0.9218, 0.8704], ["O", 0.7292, 0.8194, 0.4849], ["O", 0.4136, 0.9963, 0.7022], ["La", 0.5182, 0.2266, 0.5152], ["Ta", 0.1047, 0.5049, 0.8313], ["O", 0.9144, 0.0481, 0.8809], ["O", 0.133, 0.6502, 0.872], ["O", 0.1658, 0.8925, 0.7414], ["O", 0.2574, 0.2109, 0.7603], ["O", 0.9503, 0.6095, 0.7044], ["Ta", 0.1111, 0.3003, 0.6247], ["La", 0.8093, 0.4337, 0.8197], ["La", 0.5365, 0.9514, 0.6336], ["O", 0.1188, 0.1241, 0.4566], ["O", 0.0317, 0.7181, 0.9498], ["O", 0.3771, 0.3872, 0.9871], ["O", 0.8824, 0.8758, 0.9815], ["O", 0.2943, 0.262, 0.4862], ["O", 0.2317, 0.7214, 0.4879], ["Ta", 0.2916, 0.7962, 0.5533], ["O", 0.8577, 0.2028, 0.5838], ["O", 0.9683, 0.9601, 0.4821], ["O", 0.7472, 0.9256, 0.6439], ["O", 0.061, 0.4678, 0.6464], ["Ta", 0.5265, 0.5802, 0.8132], ["Ta", 0.7693, 0.1143, 0.8557], ["Ta", 0.0889, 0.2391, 0.7698], ["O", 0.583, 0.4082, 0.8169], ["O", 0.4627, 0.7917, 0.9536], ["O", 0.3887, 0.3515, 0.5668], ["O", 0.5176, 0.7345, 0.6748]]}, "structure_after_r2scan": {"lattice_angstrom": [[10.88, 0.0, 0.0], [0.0, 10.88, 0.0], [0.0, 0.0, 31.031]], "sites_fractional": [["Si", 0.0207, 0.0189, 0.4362], ["Si", 0.2318, 0.2202, 0.4404], ["Si", 0.984, 0.479, 0.4409], ["Si", 0.2716, 0.7694, 0.4382], ["Si", 0.479, 0.9759, 0.4309], ["Si", 0.7696, 0.2796, 0.44], ["Si", 0.5139, 0.5173, 0.4401], ["Si", 0.7107, 0.734, 0.4388], ["Si", 0.1256, 0.3712, 0.3971], ["Si", 0.3732, 0.1272, 0.3932], ["Si", 0.1252, 0.8732, 0.3944], ["Si", 0.3737, 0.6228, 0.3954], ["Si", 0.6262, 0.3803, 0.3955], ["Si", 0.872, 0.1282, 0.397], ["Si", 0.6208, 0.8693, 0.3898], ["Si", 0.873, 0.6284, 0.3997], ["Si", 0.9992, 0.2489, 0.3514], ["Si", 0.2498, 0.9986, 0.3499], ["Si", 0.997, 0.7486, 0.352], ["Si", 0.2482, 0.4976, 0.3519], ["Si", 0.5022, 0.2534, 0.3512], ["Si", 0.7515, 0.0015, 0.3511], ["Si", 0.4947, 0.7443, 0.3487], ["Si", 0.7513, 0.5039, 0.3516], ["Si", 0.125, 0.125, 0.3068], ["Si", 0.375, 0.375, 0.3068], ["Si", 0.125, 0.625, 0.3068], ["Si", 0.375, 0.875, 0.3068], ["Si", 0.625, 0.125, 0.3068], ["Si", 0.875, 0.375, 0.3068], ["Si", 0.625, 0.625, 0.3068], ["Si", 0.875, 0.875, 0.3068], ["Si", 0.0, 0.0, 0.263], ["Si", 0.25, 0.25, 0.263], ["Si", 0.0, 0.5, 0.263], ["Si", 0.25, 0.75, 0.263], ["Si", 0.5, 0.0, 0.263], ["Si", 0.75, 0.25, 0.263], ["Si", 0.5, 0.5, 0.263], ["Si", 0.75, 0.75, 0.263], ["Si", 0.125, 0.375, 0.2191], ["Si", 0.375, 0.125, 0.2191], ["Si", 0.125, 0.875, 0.2191], ["Si", 0.375, 0.625, 0.2191], ["Si", 0.625, 0.375, 0.2191], ["Si", 0.875, 0.125, 0.2191], ["Si", 0.625, 0.875, 0.2191], ["Si", 0.875, 0.625, 0.2191], ["Si", 0.0, 0.25, 0.1753], ["Si", 0.25, 0.0, 0.1753], ["Si", 0.0, 0.75, 0.1753], ["Si", 0.25, 0.5, 0.1753], ["Si", 0.5, 0.25, 0.1753], ["Si", 0.75, 0.0, 0.1753], ["Si", 0.5, 0.75, 0.1753], ["Si", 0.75, 0.5, 0.1753], ["Si", 0.125, 0.125, 0.1315], ["Si", 0.375, 0.375, 0.1315], ["Si", 0.125, 0.625, 0.1315], ["Si", 0.375, 0.875, 0.1315], ["Si", 0.625, 0.125, 0.1315], ["Si", 0.875, 0.375, 0.1315], ["Si", 0.625, 0.625, 0.1315], ["Si", 0.875, 0.875, 0.1315], ["Si", 0.0029, 0.9961, 0.0871], ["Si", 0.2493, 0.2514, 0.0876], ["Si", 0.9996, 0.4992, 0.0857], ["Si", 0.2488, 0.7521, 0.0871], ["Si", 0.5026, 0.9994, 0.0861], ["Si", 0.7522, 0.2473, 0.087], ["Si", 0.4984, 0.5027, 0.0901], ["Si", 0.7504, 0.7491, 0.087], ["Si", 0.1257, 0.3743, 0.0412], ["Si", 0.377, 0.1287, 0.0434], ["Si", 0.1287, 0.8741, 0.0402], ["Si", 0.3825, 0.6332, 0.0458], ["Si", 0.62, 0.376, 0.0475], ["Si", 0.875, 0.1169, 0.043], ["Si", 0.6284, 0.8737, 0.0416], ["Si", 0.8741, 0.6248, 0.0409], ["Si", 0.0228, 0.2173, 0.0016], ["Si", 0.2387, 0.0224, 0.9984], ["Si", 0.9815, 0.7683, 0.9971], ["Si", 0.2812, 0.4882, 0.0053], ["Si", 0.4797, 0.2807, 0.0013], ["Si", 0.7752, 0.9737, 0.9968], ["Si", 0.5166, 0.7353, 0.9969], ["Si", 0.7121, 0.5236, 0.0046], ["O", 0.8799, 0.376, 0.4542], ["O", 0.5465, 0.015, 0.476], ["O", 0.4497, 0.5496, 0.8637], ["La", 0.8215, 0.7279, 0.7579], ["O", 0.9752, 0.5751, 0.8033], ["Ta", 0.1, 0.5529, 0.9262], ["O", 0.2775, 0.3242, 0.6468], ["O", 0.2372, 0.5008, 0.7939], ["La", 0.1613, 0.1106, 0.8922], ["O", 0.6144, 0.1531, 0.8758], ["O", 0.8086, 0.2931, 0.8844], ["O", 0.7981, 0.1997, 0.8042], ["La", 0.4847, 0.3294, 0.8846], ["O", 0.6169, 0.8337, 0.7631], ["La", 0.0169, 0.0772, 0.5467], ["O", 0.4514, 0.4585, 0.4825], ["La", 0.3491, 0.763, 0.884], ["O", 0.1636, 0.9042, 0.8818], ["Ta", 0.7706, 0.2756, 0.6268], ["O", 0.7007, 0.2379, 0.4835], ["Ta", 0.4487, 0.3177, 0.6211], ["O", 0.7424, 0.6618, 0.6333], ["O", 0.4554, 0.748, 0.8138], ["O", 0.6908, 0.5869, 0.7222], ["O", 0.0499, 0.5343, 0.4837], ["O", 0.0013, 0.4716, 0.9667], ["O", 0.4556, 0.565, 0.7555], ["Ta", 0.4068, 0.0999, 0.7446], ["O", 0.7218, 0.1715, 0.6708], ["O", 0.9426, 0.6791, 0.5768], ["O", 0.0928, 0.0856, 0.8091], ["O", 0.6173, 0.6261, 0.9855], ["O", 0.908, 0.9106, 0.7307], ["O", 0.9504, 0.2738, 0.6574], ["Ta", 0.6045, 0.8873, 0.5235], ["La", 0.9951, 0.7533, 0.5113], ["La", 0.1125, 0.6707, 0.6419], ["O", 0.4551, 0.8049, 0.5222], ["O", 0.367, 0.884, 0.4451], ["O", 0.7122, 0.0206, 0.9536], ["La", 0.5101, 0.0276, 0.9313], ["O", 0.5329, 0.2384, 0.9553], ["O", 0.2597, 0.6316, 0.6948], ["O", 0.5651, 0.0894, 0.7741], ["O", 0.088, 0.363, 0.7268], ["O", 0.297, 0.9935, 0.9519], ["Ta", 0.5491, 0.9218, 0.8084], ["Ta", 0.8344, 0.7993, 0.6044], ["O", 0.115, 0.3219, 0.5665], ["La", 0.3099, 0.441, 0.7195], ["O", 0.5066, 0.4563, 0.6588], ["Ta", 0.9386, 0.4394, 0.6951], ["O", 0.4672, 0.253, 0.7209], ["O", 0.0114, 0.1198, 0.7344], ["La", 0.2496, 0.4603, 0.5166], ["La", 0.3774, 0.7726, 0.7335], ["O", 0.667, 0.8056, 0.5714], ["O", 0.4596, 0.1532, 0.6259], ["La", 0.67, 0.2608, 0.7422], ["O", 0.3822, 0.9674, 0.7868], ["O", 0.7827, 0.4312, 0.6597], ["La", 0.9739, 0.8369, 0.8815], ["Ta", 0.8773, 0.3844, 0.9298], ["O", 0.7148, 0.9609, 0.8326], ["Ta", 0.0407, 0.9517, 0.7684], ["O", 0.9292, 0.5088, 0.8897], ["Ta", 0.6231, 0.5951, 0.669], ["O", 0.5781, 0.0287, 0.5567], ["O", 0.8899, 0.9131, 0.5605], ["O", 0.1547, 0.8907, 0.5452], ["O", 0.6165, 0.6235, 0.4532], ["O", 0.097, 0.1197, 0.6196], ["O", 0.0426, 0.337, 0.8178], ["O", 0.6983, 0.6238, 0.8166], ["O", 0.2429, 0.5628, 0.9602], ["O", 0.85, 0.3854, 0.7451], ["La", 0.9229, 0.0336, 0.6664], ["O", 0.9737, 0.8339, 0.6422], ["O", 0.3532, 0.8484, 0.6026], ["O", 0.2336, 0.638, 0.5689], ["O", 0.1555, 0.423, 0.889], ["O", 0.1291, 0.1216, 0.9837], ["O", 0.347, 0.1864, 0.884], ["O", 0.9594, 0.2452, 0.9541], ["O", 0.6242, 0.3145, 0.5965], ["O", 0.975, 0.8373, 0.8075], ["O", 0.7433, 0.445, 0.9597], ["O", 0.4892, 0.9147, 0.8683], ["O", 0.7336, 0.8119, 0.484], ["O", 0.4148, 0.9909, 0.6999], ["La", 0.5218, 0.2189, 0.5167], ["Ta", 0.1105, 0.5051, 0.8307], ["O", 0.9181, 0.0484, 0.881], ["O", 0.1342, 0.65, 0.8719], ["O", 0.1723, 0.8828, 0.7427], ["O", 0.2619, 0.2065, 0.7604], ["O", 0.9553, 0.6057, 0.7029], ["Ta", 0.1136, 0.2931, 0.6242], ["La", 0.8172, 0.4302, 0.8211], ["La", 0.5383, 0.9465, 0.632], ["O", 0.1202, 0.1238, 0.4548], ["O", 0.0313, 0.7159, 0.9498], ["O", 0.3777, 0.3856, 0.9866], ["O", 0.883, 0.8739, 0.9808], ["O", 0.2965, 0.2586, 0.4855], ["O", 0.2333, 0.7204, 0.4863], ["Ta", 0.2939, 0.7913, 0.5513], ["O", 0.8568, 0.1814, 0.5875], ["O", 0.9723, 0.9574, 0.4804], ["O", 0.7517, 0.9243, 0.6413], ["O", 0.0662, 0.4623, 0.6458], ["Ta", 0.5323, 0.5753, 0.8105], ["Ta", 0.7728, 0.1144, 0.8554], ["Ta", 0.0936, 0.2321, 0.7703], ["O", 0.5911, 0.4014, 0.8111], ["O", 0.4638, 0.789, 0.9521], ["O", 0.3937, 0.3516, 0.5662], ["O", 0.5226, 0.7321, 0.6733]]}, "definitions": "The barrier for holes is the channel's valence edge less the insulator's, and that for electrons is the insulator's conduction edge less the channel's. By our own rule, the glass's valence edge passes over one filled level for every 20 anions, which in oxides usually puts it 0.2 to 0.7 eV under the highest, and with nitrogen can put it further. Its conduction edge passes over up to as many empty levels that are spread over fewer than ten atoms.", "run_times": ["r²SCAN and HSE06 on the channel's crystal in our DFT code (8 atoms): 26 s on 16 vCPUs (Intel Xeon).", "melt, quench and vibrations of the glass with PET-MAD, 6 runs (96 atoms): 707 to 2,110 s each on 4 vCPUs (AMD EPYC, Intel Xeon).", "r²SCAN relaxation of the glass in our DFT code, 6 runs (96 atoms): 249 to 568 s each on 16 vCPUs (AMD EPYC).", "levels of the glass in our DFT code, once with HSE06 and twice with dielectric-dependent PBE0, 6 runs (96 atoms): 239 to 573 s each on 16 vCPUs (AMD EPYC, Intel Xeon).", "melt and quench of the insulator on the channel with PET-MAD, 10 runs (206 atoms): 487 to 2,419 s each on 16 vCPUs (AMD EPYC, Intel Xeon).", "r²SCAN relaxation of the stack in our DFT code, 10 runs (206 atoms): 146 to 783 s each on 16 vCPUs (AMD EPYC, Intel Xeon)."]}